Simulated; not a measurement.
{"formula": "La2SiBr2", "space_group": "P-3m1", "property": "spin–orbit splittings at the band edges", "method": {"name": "r²SCAN with spin–orbit coupling", "program": "dft", "known_error": "In our tests on 11 semiconductors with no atom heavier than tellurium, r²SCAN's split-off energies were typically 5% under the measured ones (in Carrier and Wei, arXiv:cond-mat/0403409), while its gaps are usually too narrow, and its spin splittings have had only one test against measurement (Sakano et al., arXiv:1205.3005)."}, "notes": ["The bands, and so the gap, were made self-consistent with spin–orbit coupling, with no atom moved.", "The crystal has an inversion, which with time reversal keeps every level twofold, so no band's spins are split."], "caution": "The crystal's structure or ground state is in some doubt; see the notes after the results.", "values": {"r²SCAN_gap_without_the_coupling_eV": 0.49, "r²SCAN_gap_with_the_coupling_eV": 0.47, "valence_top_at": "Γ", "conduction_bottom_at": "M", "valence_spin_splitting_meV": 0, "valence_spin_splitting_coefficient_α_eV_Å": 0, "conduction_spin_splitting_meV": 0, "conduction_spin_splitting_coefficient_α_eV_Å": 0}, "structure": {"cell": {"a": 4.404, "c": 9.881}, "sites": [["La", "2d", "1/3", "2/3", 0.1724], ["Si", "1a", 0, 0, 0], ["Br", "2d", "1/3", "2/3", 0.6494]], "relaxed_in": "r²SCAN+rVV10", "starting_structure": "a calculated one, made by putting other elements into a structure from the Materials Project or the Crystallography Open Database and relaxing it with the learned potential PET-OMat"}, "ground_state": {"method": "r²SCAN+rVV10", "program": "dft", "energy_above_hull_meV_per_atom": 21, "magnetic_order": "none"}, "notes_on_the_results": {"notes": ["Without the coupling, neither edge is a threefold level that lies clear of the other bands, so no split-off energy is given.", "The remaining notes are on the crystal's structure and ground state.", "In r²SCAN+rVV10, a gap as narrow as this crystal's is often half the real one, or less."]}, "run_times": {"this_property": ["r²SCAN single point, 2 runs (5 atoms): 3 s (243 k-points) and 5 s (75 k-points) on 4 vCPUs.", "r²SCAN single point with band energies, 2 runs (5 atoms, 196 k-points): 10 s (bands at 113 k-points) and 12 s (bands at 21 k-points) on 4 vCPUs (Intel Xeon).", "r²SCAN+SOC single point with band energies (5 atoms, 108 k-points, with a search for the band edges over many further k-points): 6 s on 16 vCPUs (Intel Xeon).", "Together these used 3.6 vCPU-minutes."]}}